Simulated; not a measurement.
{"formula": "C4H12Cl4S2Sn", "space_group": "P2_1/c", "property": "spin–orbit splittings at the band edges", "method": {"name": "r²SCAN with spin–orbit coupling", "program": "dft", "known_error": "In our tests on 11 semiconductors with no atom heavier than tellurium, r²SCAN's split-off energies were typically 5% under the measured ones (in Carrier and Wei, arXiv:cond-mat/0403409), while its gaps are usually too narrow, and its spin splittings have had only one test against measurement (Sakano et al., arXiv:1205.3005)."}, "notes": ["The bands, and so the gap, were made self-consistent with spin–orbit coupling, with no atom moved.", "The crystal has an inversion, which with time reversal keeps every level twofold, so no band's spins are split.", "The remaining notes are on the crystal's structure and ground state.", "In a crystal of molecules, the gap in r²SCAN+rVV10 was typically 35 to 45% narrower than by G₀W₀ in our tests."], "structure": {"cell": {"a": 6.435, "b": 12.407, "c": 8.54, "beta": 117.6}, "sites": [["Sn", "2a", 0, 0, 0], ["C", "4e", 0.1184, 0.2288, 0.6204], ["C", "4e", 0.4533, 0.1335, 0.3536], ["H", "4e", -0.0009, 0.2545, 0.6711], ["H", "4e", 0.0197, 0.1997, 0.4854], ["H", "4e", 0.2366, 0.166, 0.7032], ["H", "4e", 0.3291, 0.1101, 0.401], ["H", "4e", 0.4224, 0.5689, 0.125], ["H", "4e", 0.4547, 0.7074, 0.0831], ["S", "4e", 0.2989, 0.1603, 0.1197], ["Cl", "4e", 0.138, 0.5407, 0.2844], ["Cl", "4e", 0.2898, 0.6225, 0.71]], "relaxed_in": "r²SCAN+rVV10", "starting_structure": "a measured one from the Crystallography Open Database"}, "values": {"r²SCAN_gap_without_the_coupling_eV": 3.11, "r²SCAN_gap_with_the_coupling_eV": 3.11, "valence_top_at": "Γ", "conduction_bottom_at": "Γ", "valence_spin_splitting_meV": 0, "valence_spin_splitting_coefficient_α_eV_Å": 0, "conduction_spin_splitting_meV": 0, "conduction_spin_splitting_coefficient_α_eV_Å": 0}, "ground_state": {"method": "r²SCAN+rVV10", "program": "dft", "energy_above_hull_meV_per_atom": 0, "magnetic_order": "none"}, "notes_on_the_results": {"notes": ["Without the coupling, neither edge is a threefold level that lies clear of the other bands, so no split-off energy is given."]}, "run_times": {"this_property": ["r²SCAN single point, 2 runs (46 atoms): 8 s (20 k-points) and 10 s (90 k-points) on 16 vCPUs.", "r²SCAN single point with band energies, 2 runs (46 atoms, 20 k-points): 5 s (bands at 5 k-points) and 21 s (bands at 74 k-points) on 16 vCPUs.", "r²SCAN+SOC single point with band energies (46 atoms, 20 k-points, with a search for the band edges over many further k-points): 25 s on 16 vCPUs (Intel Xeon).", "Together these used 18 vCPU-minutes."]}}